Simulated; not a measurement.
{"formula": "InAsS3", "space_group": "Cmc2_1", "property": "point defect", "of": {"defect": "N on S's site", "site": ["S", "4a", 0, 0.0803, 0.3419]}, "method": {"name": "r²SCAN+rVV10 supercell at one k-point, searched from several starting structures in PBEsol, corrected for its size, and set against HSE06's band edges", "program": "VASP 6.6.1, with our DFT code for the band edges and the permittivity, and pydefect 0.10.1 for the correction", "known_error": "Twenty-four acceptors' levels were 0.26 eV from measured ones on average, and mostly too deep; formation energies were 0.5 eV off for Schottky and Frenkel pairs, nearly all in halides, and a like calculation of neutral oxygen vacancies was 0.8 eV off."}, "notes": ["N₂ is taken as no richer than at 1000 K and 1 bar, and all else is at 0 K.", "Only the nearest neighbours are listed, so longer bonds may be left out.", "The remaining notes are on the crystal's structure and ground state.", "The gap in r²SCAN+rVV10 is typically 20 to 30% too narrow, by our tests."], "caution": "Some of these results are doubtful; see the notes after them.", "values": {"host_band_gap_eV": 1.5, "stable_charges": [0, -1], "transition_levels": [{"charges": "0/-1", "above_valence_band_eV": 0.01, "below_conduction_band_eV": 1.49, "kind": "shallow acceptor"}], "formation_energy_with_fermi_level_at_valence_band_top_eV": {"+1": 3.44, "0": 3.23, "-1": 3.25}, "formation_energy_with_fermi_level_in_mid_gap_eV": 2.5, "growth_for_these_energies": {"favours_the_defect": "most", "chemical_potentials_from_elements_at_0_K_eV": {"N": -1.03, "S": -0.21}, "in_equilibrium_with": ["the phases into which the crystal would decompose, in its place", "N₂ gas at 1000 K and 1 bar", "solid As₂S₃ from the Materials Project", "solid As₄S₄ from the Materials Project"]}}, "structure": {"cell": {"a": 3.692, "b": 18.704, "c": 6.313}, "sites": [["In", "4a", 0, 0.164, 0], ["As", "4a", 0, 0.3546, 0.001], ["S", "4a", 0, 0.0803, 0.3419], ["S", "4a", 0, 0.2505, 0.6501], ["S", "4a", 0, 0.4137, 0.3225]], "relaxed_in": "r²SCAN+rVV10", "starting_structure": "a calculated one from the Alexandria database"}, "ground_state": {"method": "r²SCAN+rVV10", "program": "our DFT code", "energy_above_hull_meV_per_atom": 40, "magnetic_order": "none"}, "notes_on_the_results": {"notes": ["Charges from +1 to −1 were calculated, in a supercell of 50 atoms whose images lie 9.7 Å apart. There, at one mean-value k-point, away from Γ, VASP relaxed twelve defect structures with PBEsol, and then, with r²SCAN+rVV10, the best at each charge that the defect held. A relaxation stops, often at its first step in the second functional, once it is predicted to gain under 4 meV more in the first or 8 meV in the second, and that gain is counted. One that runs out of steps may have up to 50 meV left. The size correction (after Kumagai and Oba) uses a static permittivity of 8 to 96 by axis. Of three sites it is on the one that is lowest at a charge of −1, by 0.03 and 0.52 eV in PBEsol. Its other charges were started only there, and on another site its levels may differ.", "Aligned by the mean electrostatic potential, HSE06's valence-band top lies 0.21 eV below r²SCAN+rVV10's, and its conduction-band bottom 0.17 eV above r²SCAN+rVV10's, whose gap is 1.12 eV with the supercell's settings. Unless it is said below, a deep level stays put while those edges move, so its depth changes by that edge's shift.", "The level (0/−1) is shallow: no deeper state of its hole was found by a search that began in PBEsol, and a hydrogen-like model with a calculated band mass of 0.67 free-electron masses binds it by roughly 0.013 eV. No positive state was found to be stable in the gap (though the crossing (+1/−1) lies only 0.10 eV inside the valence band).", "At a charge of −1, it has 2 As at 1.84 to 1.92 Å and 1 In at 2.31 Å, where S had 2 As at 2.43 Å and 1 In at 2.67 Å, and lies 0.6 Å off the site.", "At a charge of +1 it or the atoms near it can rearrange, but the best such structure that was found misses being stable by 0.21 eV where it comes nearest: it has 1 S at 1.77 Å and 2 As at 1.90 to 1.96 Å, where S had 2 As at 2.43 Å and 1 In at 2.67 Å (of which 1 In is now 4.29 Å away), and lies 1.5 Å off the site, and one As atom has moved 1.1 Å towards the defect's site.", "These energies put the crystal 40 meV per atom above its competing phases of other formulas, so it is taken as level with them, which narrows the chemical potentials' range or fixes them."]}, "run_times": {"this_property": ["Our DFT code, r²SCAN single point, 2 runs (10 atoms): 10 s (40 k-points) and 15 s (200 k-points) on 4 vCPUs (AMD EPYC).", "Our DFT code, r²SCAN single point with band energies, 3 runs (10 atoms, 40 k-points): from 10 s (bands at 8 k-points) to 21 s (bands at 63 k-points) on 4 vCPUs (AMD EPYC), summing to 45 s.", "Our DFT code, HSE06 single point with band energies (10 atoms, 100 k-points, bands at 2 k-points): 2.2 min on 16 vCPUs (Intel Xeon).", "Our DFT code, r²SCAN single point with band energies (10 atoms, 135 k-points, bands at 4 k-points): 17 s on 4 vCPUs (Intel Xeon).", "Our DFT code, r²SCAN DFPT Γ-point phonons, permittivity and Born charges with their ground state (10 atoms, 60 k-points, 240-point k-mesh for the density and further k-points of its own for the field's response): 67 s on 16 vCPUs (Intel Xeon).", "pydefect, finite-size charge corrections, 11 runs: 2 to 4 s each on 4 vCPUs (Intel Xeon), summing to 28 s.", "Its runs, timed or not, include those on the perfect crystal, and any on an element, but not those behind its hull of competing phases."]}}